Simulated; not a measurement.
{"formula": "AgGa2AsSe2", "space_group": "I-4m2", "property": "point defect", "of": {"defect": "N on Se's site"}, "method": {"name": "r²SCAN+rVV10 supercell at one k-point, searched from several starting structures in PBEsol, corrected for its size, and set against HSE06's band edges", "program": "VASP 6.6.1, with our DFT code for the band edges and the permittivity, and pydefect 0.10.1 for the correction", "known_error": "Twenty-four acceptors' levels were 0.26 eV from measured ones on average, and mostly too deep; formation energies were 0.5 eV off for Schottky and Frenkel pairs, nearly all in halides, and a like calculation of neutral oxygen vacancies was 0.8 eV off."}, "notes": ["Charges from +1 to −1 were calculated, in a supercell of 54 atoms whose images lie 11.9 Å apart. There, at one mean-value k-point, away from Γ, VASP relaxed nine defect structures with PBEsol, and then, with r²SCAN+rVV10, the best at each charge that the defect held. A relaxation stops, often at its first step in the second functional, once it is predicted to gain under 4 meV more in the first or 8 meV in the second, and that gain is counted. One that runs out of steps may have up to 50 meV left. The size correction (after Kumagai and Oba) uses a static permittivity of 9.8 to 11.4 by axis, from our DFT code's perturbation theory with r²SCAN. That functional gives this crystal a direct gap of only 0.40 eV, so the permittivity is a rough one, from a coarse k-mesh that avoids the points of high symmetry.", "N₂ is taken as no richer than at 1000 K and 1 bar, and all else is at 0 K.", "Only the nearest neighbours are listed, so longer bonds may be left out.", "The remaining notes are on the crystal's structure and ground state.", "r²SCAN+rVV10 puts Cu's and Ag's filled d levels too high, so such a compound's gap is typically 0.6 to 1.1 eV too narrow, and can close."], "caution": "Some of these results are doubtful; see the notes after them.", "structure": {"cell": {"a": 3.963, "c": 18.236}, "sites": [["Ag", "2a", 0, 0, 0], ["Ga", "4e", 0, 0, 0.3273], ["As", "2c", 0, 0.5, 0.25], ["Se", "4f", 0, 0.5, 0.5946]], "relaxed_in": "r²SCAN+rVV10", "starting_structure": "a calculated one, made by putting other elements into a structure from the Materials Project or the Crystallography Open Database and relaxing it with the learned potential PET-OMat"}, "values": {"host_band_gap_eV": 0.92, "stable_charges": [0, -1], "transition_levels": [{"charges": "0/-1", "above_valence_band_eV": 0.31, "below_conduction_band_eV": 0.61}], "formation_energy_with_fermi_level_at_valence_band_top_eV": {"0": 2.78, "-1": 3.09}, "formation_energy_with_fermi_level_in_mid_gap_eV": 2.63, "growth_for_these_energies": {"favours_the_defect": "most", "chemical_potentials_from_elements_at_0_K_eV": {"N": -1.03, "Se": -0.65}, "in_equilibrium_with": ["the phases into which the crystal would decompose, in its place", "elemental Ag", "N₂ gas at 1000 K and 1 bar", "solid AgGaSe₂ from the Materials Project", "solid Ga₂Se₃ from the Materials Project"]}, "unpaired_electrons": {"0": 1, "-1": 0}, "capture_of_a_carrier": {"charge_before": 0, "captures": "electron", "zero_phonon_line_eV": 0.61, "relaxation_energy_eV": 0.12, "mean_phonon_energy_meV": null, "huang_rhys_factor": null, "classical_barrier_to_nonradiative_capture_eV": null, "emission_peak_if_radiative_eV": 0.48, "emission_width_at_300_K_eV": 0.19}}, "ground_state": {"method": "r²SCAN+rVV10", "program": "our DFT code", "energy_above_hull_meV_per_atom": 24, "magnetic_order": "none"}, "notes_on_the_results": {"notes": ["Aligned by the mean electrostatic potential, HSE06's valence-band top lies 0.29 eV below r²SCAN+rVV10's, and its conduction-band bottom 0.28 eV above r²SCAN+rVV10's, whose gap is 0.34 eV with the supercell's settings. Unless it is said below, a deep level stays put while those edges move, so its depth changes by that edge's shift.", "At a charge of −1, it has 2 Ga at 1.90 Å and 2 Ag at 2.22 to 2.29 Å, where Se had 2 Ga at 2.44 Å and 2 Ag at 2.63 Å, and lies 0.3 Å off the site. At a charge of 0, with one unpaired electron, it has 2 Ga at 1.94 Å and 2 Ag at 2.21 to 2.26 Å, where Se had 2 Ga at 2.44 Å and 2 Ag at 2.63 Å, and lies 0.4 Å off the site, and 2 Ag atoms have moved 0.6 to 0.8 Å towards the defect's site.", "These energies put the crystal 24 meV per atom above its competing phases of other formulas, which is within the functional's error, so it is taken as level with them, which narrows the chemical potentials' range or fixes them.", "At a charge of 0 the defect can capture an electron from the conduction-band bottom, which frees 0.61 eV. The atoms then move, by 2.7 amu^½ Å in mass-weighted distance, and give 0.12 eV to phonons, so the emission peaks at 0.48 eV. Of that relaxation, 0.05 eV is the correction for the cell's size, mostly for the ions' polarisation beyond it. The motion and its forces are only those within the cell. They relax too little within the cell for the phonons' energy to be told from noise, but by a classical estimate the band is 0.19 eV wide at half its height at 300 K. As it came, that energy is 37 meV, for a Huang–Rhys factor of 3.3, which is only for information. The two states' parabolas cross 0.48 eV up, which is the classical barrier to capture without light. Any error in HSE06's gap passes into these energies. With so little relaxation the barrier can't be told from noise either. In our tests in GaN, this method's emission peaks were 0.15 to 0.9 eV too low.", "These further numbers aren't settled. At a charge of 0 the search for a trapped hole found one that is bound by 0.40 eV, but only 24% of it lies on its leading atom. The distortion that traps the hole costs 0.16 eV, so that its light would peak at 0.36 eV.", "With the Fermi level at the valence-band top, the formation energy is 4.50 eV at a charge of +1. By these runs that charge is never stable, and in a larger cell the defect may not keep it."]}, "run_times": {"this_property": ["Our DFT code, r²SCAN single point, 2 runs (6 atoms): 11 s (256 k-points) and 16 s (64 k-points) on 4 vCPUs.", "Our DFT code, r²SCAN single point with band energies, 4 runs (6 atoms): from 9 s (243 k-points, bands at 3 k-points) to 15 s (243 k-points, bands at 87 k-points) on 4 vCPUs, summing to 43 s.", "Our DFT code, HSE06 single point, 2 runs (6 atoms, 147 k-points): 32 to 40 s each on 16 vCPUs (AMD EPYC).", "Our DFT code, r²SCAN DFPT permittivity and Born charges with their ground state (6 atoms, 64 k-points): 4.3 min on 4 vCPUs (AMD EPYC).", "Our DFT code, r²SCAN DFPT Γ-point phonons with their ground state (6 atoms, 64 k-points): 12 min on 4 vCPUs (AMD EPYC).", "pydefect, finite-size charge corrections, 15 runs: 2 to 4 s each on 4 vCPUs (AMD EPYC), summing to 43 s.", "Its runs, timed or not, include those on the perfect crystal, and any on an element, but not those behind its hull of competing phases."]}}